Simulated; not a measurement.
{"formula": "Se", "space_group": "Cc", "property": "Bader charges", "method": {"name": "r²SCAN+rVV10, with Bader's analysis of the density", "program": "our DFT code", "known_error": "In our tests on over 100 crystals, our DFT code's and VASP's mean charges of an element differed by 0.01 e in the median, and by about 0.3 e at most, in perchlorates, where our DFT code's match a calculation with all the electrons."}, "notes": ["Sites are numbered by element in the order of the structure's list, and are given only where an element's atoms differ by 0.05 e or more.", "A Bader charge is not an oxidation state: in a salt it's usually smaller, and in an alloy it also counts how the atoms share the space.", "Our own script averages the atoms' charges, and gives any maximum of the density on a bond between two like atoms of a non-metal or metalloid to those atoms.", "The remaining notes are on the crystal's structure and ground state.", "The gap in r²SCAN+rVV10 is typically 20 to 30% too narrow, by our tests."], "caution": "The crystal's structure or ground state is in some doubt; see the notes after the results.", "structure": {"cell": {"a": 8.523, "b": 14.423, "c": 6.378, "beta": 117.86}, "sites": [["Se", "4a", 0, 0.0382, 0], ["Se", "4a", 0.1566, 0.3509, 0.5847], ["Se", "4a", 0.1597, 0.0768, 0.393], ["Se", "4a", 0.2863, 0.3065, 0.984], ["Se", "4a", 0.3543, 0.1493, -0.007]], "relaxed_in": "r²SCAN+rVV10", "starting_structure": "a calculated one from the Open Quantum Materials Database"}, "values": {"mean_charges_e": {"Se": 0.0}, "charges_of_unlike_sites_e": {"Se1": 0.0, "Se2": -0.03, "Se3": 0.01, "Se4": 0.01, "Se5": 0.02}, "mean_basin_volumes_Å3": {"Se": 32.0}}, "ground_state": {"method": "r²SCAN+rVV10", "program": "our DFT code", "energy_above_hull_meV_per_atom": 102, "magnetic_order": "none"}, "notes_on_the_results": {"notes": ["The basins leave out 8% of the cell, where the density is under 0.001 electrons per bohr³.", "The remaining notes are on the crystal's structure and ground state.", "Another structure of this formula, a measured one (COD 9008579) in space group P3_221, lies 102 meV per atom below the crystal."]}, "run_times": {"this_property": ["Our DFT code, r²SCAN+rVV10 single point with Bader charges (10 atoms, 105 k-points): 61 s on 4 vCPUs (AMD EPYC)."]}}